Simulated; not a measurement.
{"formula": "Ba3Fe2NbO9", "space_group": "P-3m1", "property": "plasma frequency and Fermi velocity", "method": {"name": "r²SCAN+U (U = 2.5 eV on Fe)", "program": "The DFT code and BoltzTraP2 26.3.1", "known_error": "In our tests on 28 metals, its plasma frequencies missed the measured ones by 13% in the median and were mostly too high, most of all in the magnets Fe and FeSn, at 1.7 and 2.6 times the measured."}, "notes": ["BoltzTraP2 interpolated the bands from 336 irreducible k-points. The sums over the Fermi surface are at 300 K, without spin–orbit coupling. The plasma frequency is Drude's, unscreened. All electrons are taken to have one mean free path λ, which isn't calculated. Correlations that make electrons heavier are left out.", "These figures depend on the U, and this method can leave a real Mott insulator metallic.", "These are the figures of the magnetic order that is given, and can change much with that order.", "The remaining notes are on the crystal's structure and ground state.", "r²SCAN+U can choose the wrong magnetic order, or give one to a crystal that really has none."], "caution": "Some of these results are doubtful; see the notes after them.", "values": {"plasma_frequency_eV": 1.11, "rms_fermi_velocity_1e5_m_per_s": 2.47, "resistivity_times_mean_free_path_1e-16_ohm_m2": 109, "lowest_plasma_frequency_eV": 0.87, "highest_plasma_frequency_eV": 1.21, "resistivity_times_mean_free_path_along_best_axis_1e-16_ohm_m2": 96.0, "resistivity_times_mean_free_path_along_worst_axis_1e-16_ohm_m2": 147, "spin_polarisation_of_current_percent": 100}, "structure": {"cell": {"a": 5.689, "c": 6.993}, "sites": [["Ba", "1a", 0, 0, 0], ["Ba", "2d", "1/3", "2/3", 0.3271], ["Fe", "2d", "1/3", "2/3", 0.8389], ["Nb", "1b", 0, 0, 0.5], ["O", "3e", 0.5, 0, 0], ["O", "6i", 0.1656, 0.8344, 0.665]], "relaxed_in": "r²SCAN+U (U = 2.5 eV on Fe)", "starting_structure": "a calculated one from the Alexandria database"}, "ground_state": {"method": "r²SCAN+U", "program": "dft", "energy_above_hull_meV_per_atom": 24, "magnetic_order": "ferromagnetic", "kind_of_order_is_decided_in_this_method": false}, "notes_on_the_results": {"notes": ["The plasma frequency is 1.21 eV in the ab plane and 0.87 along c, with a root mean square of 1.11.", "The resistivity times λ is 96.0 × 10⁻¹⁶ Ω m² in the ab plane and 147 along c, with a harmonic mean of 109.", "The mean plasma frequency is 1.11 eV for the majority spin and 0.00 eV for the minority spin, which add in squares. In these sums the two spins have 0.10 and 0.00 states per eV and atom. With one relaxation time, the current's spin polarisation is 100%, in favour of the majority spin.", "In this method it has few carriers, whose number rests on a slight overlap of the bands, so these figures are only rough.", "The remaining notes are on the crystal's structure and ground state.", "The magnetic order is undecided, since the lowest states are too close to rank with confidence.", "The Fe ions lie on a symmetry axis and, by a rough count from the net moment, may have their d level partly filled, and no run started from a Jahn–Teller distortion that alternates from ion to ion. So r²SCAN+U could have missed a gap that needs such a distortion, or an order of the orbitals or charges.", "The crystal comes out as a metal with its U, which suits insulators: a U favours moments, and an order of charges or orbitals that would open a gap can be missed."]}, "run_times": {"this_property": ["r²SCAN+U single point with band energies, 5 runs (15 atoms, 576 k-points, spin-polarised): from 25 s (bands at 55 k-points) to 47 s (bands at 320 k-points) on 16 vCPUs (AMD EPYC), summing to 3.1 min.", "BoltzTraP2, band interpolation and Boltzmann transport, 3 runs (15 atoms, 2 bands): from 3 s (55 irreducible k-points) to 3 s (336 irreducible k-points) on 4 vCPUs (AMD EPYC), summing to 9 s.", "Together these used 50 vCPU-minutes."]}}